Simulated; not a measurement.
{"material": "amorphous Ga₃₉Al₃₁Zn₃₀ oxide", "family": "amorphous oxide semiconductors", "design": {"base": "Zn", "second": "Ga", "second_percent": 39, "third": "Al", "third_percent": 31, "fourth": null, "fourth_percent": 0}, "nominal_atomic_percent": {"Al": 13.19, "Ga": 16.6, "O": 57.45, "Zn": 12.77}, "method": "One cell of this glass, which learned potentials quenched from the melt and DFT then relaxed. One cell's values scatter about the glass's. Springs kept the hot anions from pairing. So fast a quench leaves more disorder than a real glass has, and the composition may really crystallise or unmix. VASP then calculated the cells in r²SCAN+rVV10 at one k-point, without spin. A cell counts as relaxed if no force is over 0.15 eV/Å. A learned potential proposes how the ions follow a strain or a field, and directions in which it slides are pinned. That can leave one cell's modulus a fifth too high. The moduli are Voigt's averages, an upper bound. Neighbours are counted within 1.32 times the cation's usual distance to its three nearest anions, and their means are over the cations. The mean bond length averages each kind of bond's median. The formation energy is from the elements' crystals and molecules, whose runs had their own cutoff and k-meshes, with no correction. The electrons' responses are plain r²SCAN's. The spectrum is of independent electrons on a finer mesh, with the empty bands raised by HSE06's shift. Tauc's line is fitted where α is 30,000 to 200,000 per cm, and no gap is given where it ends well below the cells' lowest transitions. The index is at 633 nm, from ε∞ in a finite field, with that spectrum's dispersion.", "check_against_measurements": {"summary": "Against measurements on dense films and bulk glasses of oxides and oxynitrides, this method's mean error, and its root-mean-square error in a change, were: density 1% low and 5% (45 cases); Young's modulus 18% low and 21% (29 cases); index 1% high and 3% (34 cases); dielectric constant κ 3% low and 37% (76 cases); Tauc gap 13% low and 23% (31 cases, and 1 with no value). Over amorphous materials of all sorts, they were 1% high and 2% for 50 bond lengths, and 1% high and 13% for 53 coordination numbers. No formation energy or thermal conductivity was compared.", "properties": {"density": {"bar": "met", "least_change_taken_as_resolved": "12%"}, "Young's modulus": {"bar": "missed, with an error in a change of 21% (23% among films), against a bar of 11% and 64% for predicting no change", "least_change_taken_as_resolved": "26%"}, "refractive index": {"bar": "missed, with an error in a change of 4.1% among films, against a bar of 3.5% and 19% for predicting no change", "least_change_taken_as_resolved": "7%"}, "dielectric constant κ": {"bar": "missed, with an error in a change of 37% (45% among films), against a bar of 15% and 90% for predicting no change", "least_change_taken_as_resolved": "57%"}, "mean bond length": {"bar": "missed, with an error in a change of 2.7% among films, against a bar of 2% and 22% for predicting no change", "least_change_taken_as_resolved": "4%"}, "mean coordination number": {"bar": "missed, with an error in a change of 13% (15% among films), against a bar of 10% and 69% for predicting no change", "least_change_taken_as_resolved": "17%"}}}, "atoms_in_the_cell": {"Al": 14, "Ga": 16, "O": 58, "Zn": 13}, "density_g_per_cm3": 4.41, "youngs_modulus_gpa": 94.918, "mean_coordination": 4.186, "mean_bond_length_angstrom": 1.869, "formation_energy_ev_per_atom": -2.298, "static_dielectric_constant": 9.612, "refractive_index": 1.8, "bulk_modulus_gpa": 89.797, "shear_modulus_gpa": 35.85, "electronic_dielectric_constant": 3.158, "hse06_gap_between_levels_at_gamma_ev": 3.656, "failures": [], "structure_from_the_learned_potential": {"cubic_cell_side_angstrom": 10.747, "positions_angstrom": {"Al": [[9.49, 7.841, 1.912], [9.712, 0.296, 9.545], [9.795, 2.578, 0.929], [4.772, 6.847, 6.876], [3.169, 8.281, 4.258], [2.677, 4.519, 5.436], [3.903, 0.57, 9.282], [6.704, 8.936, 1.371], [10.389, 7.497, 7.53], [5.24, 1.194, 1.175], [0.142, 6.356, 10.357], [8.086, 10.622, 4.839], [8.328, 5.22, 0.523], [1.743, 3.88, 0.052]], "Ga": [[9.697, 3.602, 8.925], [6.973, 3.978, 7.324], [6.217, 3.81, 9.995], [7.96, 2.962, 4.533], [1.135, 9.187, 0.43], [0.83, 6.774, 4.451], [10.346, 4.558, 6.063], [5.047, 0.235, 3.83], [4.784, 8.439, 9.22], [2.807, 1.42, 5.476], [0.506, 9.895, 5.687], [1.657, 1.373, 2.106], [6.118, 8.122, 4.265], [7.571, 9.219, 7.805], [1.062, 2.045, 7.762], [2.465, 5.947, 8.376]], "O": [[4.016, 6.92, 8.549], [8.678, 7.739, 7.816], [8.994, 1.146, 0.221], [6.074, 2.322, 0.204], [7.338, 4.548, 3.898], [2.467, 2.822, 1.287], [4.722, 1.706, 2.76], [4.111, 5.205, 1.346], [8.437, 9.224, 1.829], [0.181, 9.127, 7.311], [3.484, 9.695, 8.748], [8.143, 10.278, 9.199], [6.693, 5.383, 10.657], [0.17, 3.114, 10.411], [6.552, 9.931, 4.178], [4.569, 7.748, 5.275], [3.922, 9.576, 3.321], [6.363, 10.655, 1.491], [1.483, 0.561, 6.544], [9.701, 3.075, 5.099], [3.989, 0.388, 0.276], [10.604, 1.817, 2.251], [7.672, 7.42, 4.84], [2.586, 4.396, 9.321], [1.222, 5.465, 0.63], [7.569, 10.574, 6.51], [8.354, 6.563, 1.604], [5.733, 8.301, 0.011], [2.611, 1.669, 8.788], [8.62, 4.791, 6.964], [2.437, 6.926, 3.418], [1.081, 4.869, 4.814], [9.868, 10.538, 4.727], [6.683, 2.755, 5.944], [6.032, 5.633, 6.488], [3.127, 5.772, 6.612], [3.951, 4.202, 4.301], [5.4, 3.877, 8.376], [10.132, 1.572, 8.401], [2.682, 8.154, 0.457], [5.957, 7.75, 2.479], [1.814, 1.48, 3.972], [7.971, 1.298, 3.73], [1.639, 8.612, 5.068], [10.524, 6.514, 6.094], [0.338, 3.829, 7.644], [2.636, 3.009, 6.43], [5.466, 0.932, 8.565], [9.495, 5.375, 9.915], [10.576, 7.856, 0.528], [1.627, 10.337, 1.76], [10.158, 7.152, 3.367], [5.92, 8.32, 7.709], [4.463, 0.698, 5.521], [7.832, 3.155, 8.956], [0.485, 10.193, 9.806], [0.829, 6.824, 8.755], [8.641, 3.748, 1.327]], "Zn": [[7.144, 1.205, 9.601], [1.671, 9.787, 8.28], [5.678, 4.635, 4.807], [5.504, 6.436, 1.05], [3.865, 3.655, 2.454], [7.871, 6.541, 6.516], [8.266, 0.46, 1.926], [10.567, 1.653, 4.181], [2.647, 6.46, 1.546], [3.657, 3.237, 8.157], [5.991, 1.023, 6.727], [8.372, 6.118, 3.549], [3.534, 9.595, 1.43]]}}, "structure_relaxed_by_dft": {"cubic_cell_side_angstrom": 10.719, "positions_angstrom": {"Al": [[9.477, 7.847, 1.898], [9.671, 0.309, 9.507], [9.758, 2.586, 0.905], [4.778, 6.834, 6.886], [3.187, 8.246, 4.252], [2.68, 4.51, 5.414], [3.883, 0.563, 9.258], [6.688, 8.924, 1.39], [10.361, 7.474, 7.519], [5.199, 1.202, 1.185], [0.137, 6.339, 10.33], [8.077, 10.59, 4.838], [8.295, 5.221, 0.516], [1.724, 3.856, 0.039]], "Ga": [[9.639, 3.645, 8.847], [6.937, 3.955, 7.329], [6.153, 3.825, 9.994], [7.928, 2.958, 4.517], [1.153, 9.161, 0.394], [0.848, 6.762, 4.432], [10.338, 4.551, 6.033], [5.067, 0.224, 3.805], [4.744, 8.415, 9.223], [2.813, 1.407, 5.445], [0.503, 9.857, 5.655], [1.652, 1.349, 2.083], [6.13, 8.077, 4.286], [7.545, 9.184, 7.805], [1.041, 2.045, 7.737], [2.459, 5.918, 8.353]], "O": [[4.011, 6.884, 8.547], [8.656, 7.699, 7.842], [8.942, 1.164, 0.206], [6.035, 2.33, 0.229], [7.322, 4.553, 3.885], [2.456, 2.804, 1.264], [4.681, 1.715, 2.768], [4.119, 5.164, 1.301], [8.417, 9.223, 1.815], [0.159, 9.106, 7.286], [3.459, 9.671, 8.71], [8.105, 10.246, 9.199], [6.672, 5.41, 10.608], [0.15, 3.111, 10.355], [6.562, 9.885, 4.19], [4.57, 7.71, 5.277], [3.926, 9.542, 3.316], [6.306, 10.633, 1.556], [1.484, 0.547, 6.522], [9.675, 3.076, 5.079], [3.966, 0.379, 0.278], [10.563, 1.802, 2.22], [7.696, 7.393, 4.862], [2.583, 4.367, 9.3], [1.21, 5.439, 0.63], [7.575, 10.549, 6.512], [8.347, 6.562, 1.596], [5.725, 8.302, 0.029], [2.583, 1.648, 8.765], [8.633, 4.737, 7.029], [2.462, 6.907, 3.384], [1.092, 4.858, 4.778], [9.845, 10.499, 4.681], [6.648, 2.753, 5.927], [6.04, 5.615, 6.496], [3.127, 5.762, 6.586], [3.95, 4.206, 4.277], [5.351, 3.886, 8.362], [10.067, 1.575, 8.339], [2.706, 8.119, 0.406], [5.958, 7.72, 2.492], [1.804, 1.477, 3.949], [7.935, 1.289, 3.725], [1.653, 8.564, 5.064], [10.481, 6.497, 6.074], [0.373, 3.838, 7.613], [2.637, 2.998, 6.397], [5.445, 0.937, 8.554], [9.458, 5.375, 9.882], [10.554, 7.842, 0.508], [1.624, 10.274, 1.765], [10.15, 7.155, 3.349], [5.892, 8.292, 7.693], [4.465, 0.673, 5.506], [7.776, 3.151, 8.967], [0.484, 10.204, 9.773], [0.822, 6.798, 8.731], [8.604, 3.752, 1.328]], "Zn": [[7.123, 1.223, 9.59], [1.653, 9.828, 8.223], [5.667, 4.634, 4.812], [5.497, 6.428, 1.068], [3.853, 3.638, 2.442], [7.871, 6.499, 6.54], [8.243, 0.479, 1.922], [10.538, 1.659, 4.153], [2.654, 6.429, 1.52], [3.639, 3.207, 8.12], [5.978, 1.002, 6.717], [8.38, 6.103, 3.543], [3.55, 9.54, 1.426]]}}, "run_times": ["melt and quench on the learned potential PET-MAD-S 1.6 (with VASP's single points, to correct its pressure), 6 runs (99 to 101 atoms): 2,404 to 3,872 s each on 16 vCPUs (AMD EPYC, Intel Xeon).", "r²SCAN+rVV10 relaxation in VASP, 6 runs (99 to 101 atoms): 708 to 3,380 s each on 16 vCPUs (AMD EPYC).", "r²SCAN response to a field in VASP, 4 runs (101 atoms): 1,036 to 2,082 s each on 16 vCPUs (AMD EPYC, Intel Xeon).", "r²SCAN+rVV10 force constants in VASP, 4 runs (101 atoms): 1,312 to 2,398 s each on 16 vCPUs (AMD EPYC, Intel Xeon).", "r²SCAN+rVV10 elastic constants in VASP, 6 runs (99 to 101 atoms): 1,374 to 2,716 s each on 16 vCPUs (AMD EPYC, Intel Xeon).", "HSE06 levels in VASP, 4 runs (101 atoms): 216 to 400 s each on 16 vCPUs (AMD EPYC, Intel Xeon).", "r²SCAN optical spectrum in VASP, 4 runs (101 atoms): 1,554 to 2,169 s each on 16 vCPUs (AMD EPYC, Intel Xeon)."]}